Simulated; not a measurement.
{"fragment": "Al(C2H5)", "formula": "AlC2H5", "face": "γ-TiAl(110)", "about": "Part of a network of reactions for the thermal atomic layer deposition of TiAl on itself. The slab was cut from the crystal at rev-vdW-DF2's lattice (a = 2.808, c = 4.064 Å), and is 8.4 Å thick, with its lowest 57% of atoms held and Al outermost. Its indices are those of the usual four-atom cell, whose a is √2 times that one. In rev-vdW-DF2 it had the lowest surface energy, by only 1 to 3%, of 8 endings of 5 low-index faces that aren't polar, each in its smallest cell, at chemical potentials midway between those of the film's equilibria with its two neighbouring solids. In rev-vdW-DF2's tests of this slab with Cl, CO and an adatom, a finer k-mesh than the energies' moved an energy of adsorption by up to 0.02 eV (1.3%), a wider cell (where the site was the same) by 0.02 eV (1.4%), and more held layers by 0.09 eV (6.0%), where the percentages are of those energies' mean size. The film is taken to be this form of the crystal, though it may grow in another, or be amorphous. The clean slab has no moment in rev-vdW-DF2, but r²SCAN+rVV10 has a magnetic state that is 5 meV an atom lower, which isn't used.", "method": "Plane-wave PAW DFT. rev-vdW-DF2 made the structures and vibrations, from starts that learned potentials proposed, and r²SCAN+rVV10, optB88-vdW and RPBE are single points on those structures. optB88-vdW is close kin to rev-vdW-DF2, so their agreement shows little, and RPBE has no dispersion, so it binds large fragments too weakly. A star marks what is adsorbed. Each fragment is alone in its cell on a clean face, where a film that grows is crowded and rough. Energies are electronic, with no zero-point energy unless they say so. The slab is Al48Ti36, with its lowest 48 atoms held, in a cell of 1.37 nm² by 27.5 Å, with a dipole correction. Its k-mesh is 2×2 shifted for structures and 3×3 for energies, which are extrapolated from a Gaussian smearing of 0.2 eV. Each energy had a search for lower electronic states. rev-vdW-DF2's also tested for a magnet, and the other methods have spin only where it found one. Free molecules and solids were relaxed in rev-vdW-DF2 too, in cells and meshes of their own, and each method has one cutoff for them and the slab. Atoms count as bonded within 1.22 times the sum of their covalent radii plus 0.1 Å, and hollows of different stacking aren't told apart. Wavenumbers are with the slab held still, so by the reduced mass the stretch of a bond to one of its atoms is too low, by up to about half where that atom is much the lighter.", "search": "The learned potential PET-MAD relaxed 112 starts, which were made by docking it at random sites. It then tried 64 changes to the lowest. Another learned potential relaxed 144 more starts. DFT relaxed 4 of the proposed structures.", "known_errors": ["Against 9 binding energies of H, O and small molecules on Ru, Rh and Ir, derived from measurements, the mean absolute error was 0.33 eV (29% of the mean size) in rev-vdW-DF2, 0.49 (43%) in r²SCAN+rVV10, 0.33 (29%) in optB88-vdW and 0.29 (25%) in RPBE. In rev-vdW-DF2, all of them were too strong. RPBE's error is mostly that of NH₃ and two alkanes, which it binds too weakly or not at all. In rev-vdW-DF2, 7 differences between them of over 0.2 eV (0.61 on average) were 25% off, and 100% had the right sign. So rev-vdW-DF2 missed our pass mark (0.2 eV and 25%, with differences under 50% off and 85% right in sign). Trends between faces are barely tested. No measured case had a halogen, a precursor or a large ligand, or was on Mo or a compound.", "In all 26 whole reactions that were checked against tabulated enthalpies (of metal halides, carbonyls and RuO₄), all four methods put the way from the gaseous precursor to the film too far uphill, by a mean 1.6 to 1.9 eV a molecule (47% to 57% of the mean size). Their spread doesn't show this error, and how it's shared among the steps is unknown.", "A random 75 early fragments were searched again, about three times as hard and from another seed. In rev-vdW-DF2 that found a state over 0.1 eV lower (3% of a mean formation energy) in 6 of them, by at most 0.8 eV. The larger ones among them had had about 50 to 65 starts on PET-MAD, where later ones have 112."], "formation_energy_eV": {"reaction": "Al(solid) + 2 CH4(g) → Al(C2H5)* + 1.5 H2(g)", "rev-vdW-DF2": 0.44, "r²SCAN+rVV10": 0.5, "optB88-vdW": 0.36, "RPBE": 0.91, "range": "0.55 eV, 100% of their mean size (0.14 eV without RPBE)", "signs": "agree"}, "in_rev-vdW-DF2": {"bonded": "Al to 4 Al and 1 Ti", "bonds_to_the_slab_Å": {"Al1–Ti(s)": [2.58], "Al1–Al(s)": [2.82, 2.83, 2.84, 2.85]}, "own_bonds_Å": {"Al1–C2": 1.98, "C2–H3": 1.1, "C2–H4": 1.1, "C2–C5": 1.54, "C5–H6": 1.1, "C5–H7": 1.1, "C5–H8": 1.1}, "bader_charge_e": -0.11, "bader_charges_e": {"Al1": 0.59, "C2": -0.66, "H3": -0.01, "H4": -0.01, "C5": 0.03, "H6": -0.02, "H7": -0.02, "H8": -0.01}, "work_function_eV": {"clean": 4.29, "with_it": 4.17}, "d_band_centre_of_the_bonded_atoms_when_clean_eV": 1.13, "largest_move_of_a_slab_atom_Å": 0.13, "wavenumbers_cm-1": "26i 42 74 91 168 191 229 276 587 596 897 931 976 1160 1209 1363 1395 1441 1452 2918 2922 2957 2976 2985", "structure_Å": "Al1 0.00 0.00 1.20; C2 0.05 0.11 3.18; H3 0.56 -0.80 3.56; H4 -0.99 0.05 3.55; C5 0.74 1.38 3.70; H6 1.79 1.42 3.38; H7 0.25 2.29 3.33; H8 0.73 1.42 4.80; Ti(s) 0.01 0.03 -1.38; Al(s) 2.16 -1.37 -0.02; Al(s) -2.15 -1.37 -0.02; Al(s) 2.15 1.42 -0.02; Al(s) -2.15 1.42 -0.02"}, "run_times": ["a search for a fragment's poses with the learned potential PET-MAD (92 atoms): 612 s on 16 vCPUs (Intel Xeon).", "relaxations with a learned potential, and not DFT (92 atoms): 20 s on one shared H100.", "rev-vdW-DF2 relaxation of a slab, 5 runs (84 to 92 atoms): 24 to 631 s each on 16 vCPUs (AMD EPYC, Intel Xeon).", "rev-vdW-DF2 single point on a slab, with a search for lower electronic states, 3 runs (84 to 92 atoms): 22 to 1,239 s each on 16 vCPUs (AMD EPYC, Intel Xeon).", "r²SCAN+rVV10 single point on a slab, with a search for lower electronic states, 2 runs (84 to 92 atoms): 122 to 134 s each on 16 vCPUs (AMD EPYC).", "optB88-vdW single point on a slab, with a search for lower electronic states, 2 runs (84 to 92 atoms): 37 to 47 s each on 16 vCPUs (AMD EPYC).", "RPBE single point on a slab, with a search for lower electronic states, 2 runs (84 to 92 atoms): 27 to 41 s each on 16 vCPUs (AMD EPYC).", "rev-vdW-DF2 force constants of an adsorbate by finite differences in the DFT code, 2 runs (92 atoms): 312 to 324 s each on 16 vCPUs (AMD EPYC)."]}